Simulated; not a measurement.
{"formula": "YZr5Ru6", "space_group": "Cmmm", "property": "Bader charges", "method": {"name": "r²SCAN, with Bader's analysis of the density", "program": "our DFT code", "known_error": "In our tests on over 100 crystals, our DFT code's and VASP's mean charges of an element differed by 0.01 e in the median, and by about 0.3 e at most, in perchlorates, where our DFT code's match a calculation with all the electrons."}, "notes": ["A Bader charge is not an oxidation state: in a salt it's usually smaller, and in an alloy it also counts how the atoms share the space.", "Our own script averages the atoms' charges, and gives any maximum of the density on a bond between two like atoms of a non-metal or metalloid to those atoms.", "Electrons between the atoms, as in an electride, count as an atom's unless the density has a maximum there."], "structure": {"cell": {"a": 4.639, "b": 13.924, "c": 6.562}, "sites": [["Y", "2a", 0, 0, 0], ["Zr", "2d", 0, 0, 0.5], ["Zr", "4i", 0, 0.3326, 0], ["Zr", "4j", 0, 0.3333, 0.5], ["Ru", "4l", 0, 0.5, 0.2587], ["Ru", "8n", 0, 0.1701, 0.2537]], "relaxed_in": "r²SCAN", "starting_structure": "a calculated one from the Alexandria database"}, "values": {"mean_charges_e": {"Y": 1.53, "Zr": 1.55, "Ru": -1.55}, "mean_basin_volumes_Å3": {"Y": 13.3, "Zr": 13.2, "Ru": 22.1}}, "ground_state": {"method": "r²SCAN", "program": "our DFT code", "energy_above_hull_meV_per_atom": 11, "magnetic_order": "none"}, "run_times": {"this_property": ["Our DFT code, r²SCAN single point with Bader charges (12 atoms, 432 k-points): 9 s on 16 vCPUs (AMD EPYC)."]}}